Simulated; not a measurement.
{"formula": "Au2(SeO3)2(SeO4)", "space_group": "Cmc2_1", "property": "point defect", "of": {"defect": "Ba on Au's site"}, "method": {"name": "r²SCAN+rVV10 supercell at one k-point, searched from several starting structures in PBEsol, corrected for its size, and set against HSE06's band edges", "program": "VASP 6.6.1, with our DFT code for the band edges and the permittivity, and pydefect 0.10.1 for the correction", "known_error": "Twenty donors' levels were 0.15 eV from measured ones on average, but the seven deeper than 0.1 eV were 0.4 off and the worst 1.4; formation energies were 0.5 eV off for Schottky and Frenkel pairs, nearly all in halides, and a like calculation of neutral oxygen vacancies was 0.8 eV off."}, "notes": ["Charges from +1 to −1 were calculated, in a supercell of 90 atoms whose images lie 10.4 Å apart. There, at one mean-value k-point, away from Γ, VASP relaxed eleven defect structures with PBEsol, and then, with r²SCAN+rVV10, the best at each charge that the defect held. A relaxation stops, often at its first step in the second functional, once it is predicted to gain under 4 meV more in the first or 8 meV in the second, and that gain is counted. One that runs out of steps may have up to 50 meV left. The size correction (after Kumagai and Oba) uses a static permittivity of 4.3 to 8.4 by axis.", "The band edges are HSE06's, by our DFT code, 2.7 eV apart. Aligned by the mean electrostatic potential, HSE06's valence-band top lies 0.86 eV below r²SCAN+rVV10's, and its conduction-band bottom 0.47 eV above r²SCAN+rVV10's, whose gap is 1.34 eV with the supercell's settings. These values leave out spin–orbit coupling, which widens the ground state's gap by 0.08 eV. Unless it is said below, a deep level stays put while those edges move, so its depth changes by that edge's shift.", "Only the nearest neighbours are listed, so longer bonds may be left out.", "The remaining notes are on the crystal's structure and ground state.", "In our tests on compounds of Rh, Ir, Pd, Pt or Au with oxygen or a halogen, the gap in r²SCAN+rVV10 was typically 30 to 50% narrower than HSE06's, which may itself be too wide."], "caution": "Some of these results are doubtful; see the notes after them.", "structure": {"cell": {"a": 16.738, "b": 6.293, "c": 8.269}, "sites": [["Au", "8b", 0.1597, 0.0324, 0], ["Se", "4a", 0, 0.1351, 0.6558], ["Se", "8b", 0.1605, 0.4587, 0.3785], ["O", "4a", 0, 0.2349, 0.476], ["O", "4a", 0, 0.2897, 0.8111], ["O", "8b", 0.0793, 0.0362, 0.1783], ["O", "8b", 0.1533, 0.3461, 0.0219], ["O", "8b", 0.1698, 0.2776, 0.535], ["O", "8b", 0.2402, 0.0287, 0.8212]], "relaxed_in": "r²SCAN+rVV10", "starting_structure": "a measured one from the Crystallography Open Database"}, "values": {"stable_charges": null, "transition_levels": null}, "ground_state": {"method": "r²SCAN+rVV10", "program": "our DFT code", "energy_above_hull_meV_per_atom": 8, "magnetic_order": "none"}, "notes_on_the_results": {"notes": ["The defect's levels aren't settled, since at a charge of −1 the whole cell rearranged. Started from the same rearrangement, the perfect supercell gains nothing that matters in PBEsol, so the rearrangement is the defect's own, and reaches too far for this cell.", "The study goes on without counting those runs of the defect, so none of the numbers below is settled. As the Fermi level rises through the gap, the defect's charge goes from 0 to −1. (0/−1) lies 0.50 eV above the valence-band top and 2.17 eV below the conduction-band bottom. At a charge of 0 the hole has a wide orbital made of the band's own states, so that hole's energy is counted from the valence-band top, and moves with it from r²SCAN to HSE06. But one of the defect's orbitals is on the border between those that move with their band edge and those that don't, which leaves its acceptor level (between 0.50 and 1.35 eV above the valence-band top) and its deepest level (between 0.50 and 1.31 eV from the nearer band edge) unsettled.", "At a charge of 0, with one unpaired electron and 52% of the atoms' spin on four O, it has 8 O at 2.51 to 3.06 Å, where Au had 6 O at 1.98 to 3.01 Å, and lies 0.4 Å off the site, and 2 O atoms have moved 1.1 to 1.4 Å off their sites. At a charge of −1, it has 8 O at 2.51 to 3.01 Å, where Au had 6 O at 1.98 to 3.11 Å, and lies 0.6 Å off the site, and 2 O atoms have moved 0.7 to 1.0 Å away from the defect's site.", "Formation energy, not settled: 3.83 eV with the Fermi level in mid-gap (4.67 eV at the valence-band top and 2.50 eV at the conduction-band bottom), with chemical potentials, counted from the elements at 0 K, of −9.22 eV for Ba and −0.43 eV for Au, in equilibrium with solid Au₂O₃ from the Materials Project, solid Au₂(Se₂O₅)(SeO₃)₂ from the Materials Project and solid BaSeO₄ from the Materials Project. By these energies the crystal can't form from O₂ at 1000 K and 1 bar (−1.10 eV for O), so, of the growths that its competing phases allow, the one that needs the least of that gas is taken, whether or not it is the best. These energies put the crystal 4 meV per atom above its competing phases of other formulas, which is within the functional's error, so it is taken as level with them, which narrows the chemical potentials' range or fixes them.", "At a charge of 0 the defect can capture an electron from the conduction-band bottom, which frees 2.17 eV. Its luminescence isn't settled, since its level (0/−1) turns on whether one of its orbitals moves with a band edge, which is in doubt, so these numbers are only for information. The atoms then rearrange, by 17.5 amu^½ Å in mass-weighted distance, and give 0.24 eV to phonons, so the emission peaks at 1.93 eV. Of that relaxation, 0.11 eV is the correction for the cell's size, mostly for the ions' polarisation beyond it. The motion and its forces are only those within the cell. An atom moves by 1.5 Å or more, so that distance is too long if a like site lies nearer. By the forces that set off that motion, the phonons' mean energy is 66 meV, and so the Huang–Rhys factor is 3.6. That makes the band 0.29 eV wide at half its height in the cold, and 0.32 eV at 300 K. The two states' parabolas cross 4.0 eV up, which is the classical barrier to capture without light. Any error in HSE06's gap passes into these energies.", "At a charge of +1 and −1 at least one starting structure didn't settle, or rearranged the whole cell, and is left out. At a charge of +1 the defect misses being stable only because an empty level with a wide orbital is taken to move with the valence-band top. If that level is really the defect's own, the defect may turn positive in the gap after all. Not every starting structure settled in the search for a distortion that traps a hole at a charge of −1, so a lower state at a charge of 0 may have been missed.", "These further numbers aren't settled. Another state at a charge of −1 isn't counted, since the whole cell rearranged. If it is counted, then by r²SCAN+rVV10's own states, at +1, 0 and −1, (0/−1) lies 0.34 eV above the valence-band top. A carrier in a wide orbital is counted from its band edge there, and moves with it from r²SCAN to HSE06. The energy of so spread a hole depends on the cell. At its one k-point, the perfect crystal's highest filled level lies 0.09 eV below the valence-band top. The formation energy in mid-gap is then 3.68 eV, under the conditions of growth that favour the defect most. At a charge of 0 the search for a trapped hole found one that is bound by 1.25 eV, but without the hole that structure relaxes in PBEsol to 0.19 eV below the counted one at −1. The distortion that traps the hole costs 0.55 eV, so that its light would peak at 0.87 eV."]}, "run_times": {"this_property": ["Our DFT code, r²SCAN single point (30 atoms, 24 k-points): 29 s on 4 vCPUs (AMD EPYC).", "Our DFT code, r²SCAN single point (30 atoms, 96 k-points): 18 s on 16 vCPUs (AMD EPYC).", "Our DFT code, r²SCAN single point with band energies (30 atoms, 24 k-points, bands at 49 k-points): 26 s on 16 vCPUs (AMD EPYC).", "Our DFT code, r²SCAN single point with band energies, 2 runs (30 atoms): 30 s (24 k-points, bands at 8 k-points) and 31 s (48 k-points, bands at 4 k-points) on 4 vCPUs.", "Our DFT code, HSE06 single point (30 atoms, 48 k-points): 2.3 min on 32 vCPUs (AMD EPYC).", "Our DFT code, r²SCAN DFPT Γ-point phonons, permittivity and Born charges with their ground state (30 atoms, 48 k-points, further k-points of its own for the field's response): 12 s on one H100 GPU.", "pydefect, finite-size charge corrections, 22 runs: 2 to 5 s each on 4 vCPUs (Intel Xeon), summing to 59 s.", "Its runs, timed or not, include those on the perfect crystal, and any on an element, but not those behind its hull of competing phases."]}}